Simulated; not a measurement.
{"formula": "RbTl2Zn2F7", "space_group": "I4/mmm", "property": "band gap", "method": {"name": "HSE06, without phonons or spin–orbit coupling, but for the values that name the coupling", "program": "dft", "known_error": "In our tests on ten halides of Tl or Pb, HSE06 without spin–orbit coupling missed the measured gap by 0.3 eV on average, either way."}, "notes": ["HSE06's band edges were sought on its k-mesh, at points where the ground state's bands lie at or near their edges, and where its own levels pointed to a narrower gap. So a place that symmetry doesn't fix is usually taken from those bands, and is only rough.", "The change that spin–orbit coupling makes to the gap is from HSE06 made self-consistent with it.", "In our tests on five halides of Tl or Pb, HSE06's gap with the coupling was 0.4 to 1.0 eV narrower than the measured one.", "Coordinates of k are in the reciprocal axes of the conventional cell."], "values": {"band_gap_eV": 5.17, "gap_type": "direct", "valence_top_at": "near k = (0.46, 0, 0.96)", "conduction_bottom_at": "near k = (0.46, 0, 0.96)", "least_direct_gap_eV": 5.17, "band_gap_with_spin_orbit_eV": 4.95, "least_direct_gap_with_spin_orbit_eV": 4.95}, "structure": {"cell": {"a": 4.105, "c": 22.164}, "sites": [["Rb", "2a", 0, 0, 0], ["Tl", "4e", 0, 0, 0.1857], ["Zn", "4e", 0, 0, 0.4071], ["F", "2b", 0, 0, 0.5], ["F", "4e", 0, 0, 0.3174], ["F", "8g", 0, 0.5, 0.0926]], "relaxed_in": "r²SCAN", "starting_structure": "a calculated one, made by putting other elements into a structure from the Materials Project or the Crystallography Open Database and relaxing it with the learned potential PET-OMat"}, "ground_state": {"method": "r²SCAN", "program": "dft", "energy_above_hull_meV_per_atom": 0, "band_gap_eV": 4.42, "band_gap_with_spin_orbit_eV": 4.19, "magnetic_order": "none"}, "notes_on_the_results": {"notes": ["The valence bands are as high at a point near k = (0.46, 0, 0.27), to within 0.01 eV."]}, "run_times": {"this_property": ["HSE06 single point with band energies, 2 runs (12 atoms, 25 k-points): 5 s (bands at 3 k-points) and 9 s (bands at 6 k-points) on 16 vCPUs.", "HSE06+SOC single point with band energies (12 atoms, 25 k-points, bands at 3 k-points): 1.9 min on 16 vCPUs (Intel Xeon).", "Together these used 34 vCPU-minutes."]}}